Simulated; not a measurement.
{"formula": "Y3Au4Al4", "space_group": "Immm", "property": "relaxed structure and formation energy", "method": {"name": "r²SCAN", "program": "our DFT code", "known_error": "On alloys and other crystals with few anions or none in our tests, it missed measured formation enthalpies by 0.05 eV per atom and volumes by 1.5% on average. Its competing phases and elements may have used any of our builds. Put on one zero, their energies agreed within 0.13 meV per atom in nine of ten, but about one magnetic run in fifty ended in another state."}, "notes": ["A learned potential took the relaxation's first steps, and DFT finished it. No distortion of lower symmetry was looked for, except any that an order of spins or orbitals brings, so the crystal may be unstable against one.", "The values with spin–orbit coupling rest on a further run, with no atom moved. All the others leave it out. In our tests on six compounds, our DFT code and VASP differed by 0.01 eV per atom on average in the coupling's effect on the formation energy.", "The hull is built from a list of measured and predicted phases of these elements, in the same method. Most of those were relaxed by a learned potential and then loosely by DFT, which in a few left the potential's cell as it was.", "In our tests the cohesive energies of 22 transition metals missed by 0.4 eV per atom on average, and a compound carries its elements' errors in proportion.", "The states at the Fermi level are averaged over about 0.1 eV.", "A label such as Y1 counts that element's sites, in the structure's order.", "The formation energy is relative to hcp Y (ferromagnetic in r²SCAN, unlike the real metal; the moments lower that metal by about 40 meV per Y atom), fcc Au and fcc Al.", "Our list of phases has no other structure of this formula, so none was compared."], "structure": {"cell": {"a": 4.239, "b": 7.184, "c": 14.465}, "sites": [["Y", "2a", 0, 0, 0], ["Y", "4j", 0.5, 0, 0.3793], ["Au", "4h", 0, 0.2033, 0.5], ["Au", "4i", 0, 0, 0.2195], ["Al", "8l", 0, 0.3072, 0.3258]], "relaxed_in": "r²SCAN", "before_relaxation": {"source": "a guess, made by putting other elements into another crystal's structure, and relaxing or resizing it with learned potentials", "space_group": "Immm", "cell": {"a": 4.245, "b": 7.165, "c": 14.443}, "sites": [["Y", "2a", 0, 0, 0], ["Y", "4j", 0.5, 0, 0.3777], ["Au", "4h", 0, 0.2005, 0.5], ["Au", "4i", 0, 0, 0.2193], ["Al", "8l", 0, 0.3073, 0.3278]]}}, "values": {"formation_energy_eV_per_atom": -0.839, "energy_above_hull_meV_per_atom": 1, "cohesive_energy_eV_per_atom": 4.51, "band_gap_eV": 0.0, "states_at_fermi_level_per_eV_per_atom": 0.5, "unenhanced_sommerfeld_coefficient_mJ_per_K2_per_mol_of_atoms": 1.18, "density_g_per_cm3": 8.77, "volume_Å3_per_atom": 20.02, "magnetic_order": "none", "formation_energy_with_spin_orbit_eV_per_atom": -0.878, "band_gap_with_spin_orbit_eV": 0.0, "states_at_fermi_level_with_spin_orbit_per_eV_per_atom": 0.51, "dimensions_of_bonding": 3, "is_polar": false, "nearest_neighbours_Å": {"Au–Al": 2.62, "Y–Au": 3.01}, "neighbours": {"Y1": "6 Au (4 at 3.01 and 2 at 3.18 Å)", "Y2": "6 Au (4 at 3.11 and 2 at 3.14 Å), 6 Al (4 at 3.16 and 2 at 3.27 Å) and 1 Y at 3.49 Å", "Au1": "2 Al at 2.63 Å (147° apart), 1 Au at 2.92 Å and 6 Y (2 at 3.01 and 4 at 3.11 Å)", "Au2": "6 Al (4 at 2.62 and 2 at 2.69 Å) and 3 Y (2 at 3.14 and 1 at 3.18 Å)", "Al": "4 Au (2 at 2.62, 1 at 2.63 and 1 at 2.69 Å), 3 Al (1 at 2.77 and 2 at 3.16 Å) and 3 Y (2 at 3.16 and 1 at 3.27 Å)"}, "lowest_mixture_of_other_formulas": [{"formula": "YAuAl", "space_group": "Pnma", "share_of_atoms": 0.545, "formation_energy_eV_per_atom": -0.885, "structure_is_from": "the Materials Project"}, {"formula": "YAu2Al2", "space_group": "P4/nmm", "share_of_atoms": 0.455, "formation_energy_eV_per_atom": -0.786, "structure_is_by_analogy": true}], "energy_above_that_mixture_meV_per_atom": 1}, "notes_on_the_results": {"notes": ["The relaxed crystal is itself among the listed phases, one built by analogy with a form of Ho₃Au₄Al₄.", "No lower state came from starting with parallel or opposed spins."]}, "run_times": {"relaxation_and_ground_state": ["The learned potential PET-MAD, first guess at the structure, which DFT may not use (11 atoms): 14 s on 4 vCPUs (AMD EPYC).", "Our DFT code, r²SCAN single point, 10 runs (11 atoms): from 7 s (135 k-points, light settings) to 24 s (135 k-points, spin-polarised, light settings) on 4 vCPUs (AMD EPYC), summing to 2.4 min.", "Our DFT code, r²SCAN single point, 3 runs (22 atoms, spin-polarised, light settings): from 14 s (80 k-points) to 23 s (120 k-points) on 16 vCPUs (AMD EPYC), summing to 56 s.", "Our DFT code, r²SCAN relaxation, 2 runs (11 atoms): 9 s (192 k-points, 5 steps) and 9 s (432 k-points, 4 steps) on 16 vCPUs (AMD EPYC).", "Our DFT code, r²SCAN single point with band energies (11 atoms, 192 k-points, bands at 171 k-points): 11 s on 16 vCPUs (AMD EPYC).", "Our DFT code, r²SCAN single point with density of states (11 atoms, 80 k-points, 640-point k-mesh for the density of states): 8 s on 16 vCPUs (AMD EPYC).", "Our DFT code, r²SCAN+SOC single point with density of states (11 atoms, 80 k-points, 640-point k-mesh for the density of states): 23 s on 16 vCPUs (Intel Xeon).", "Together these used 41 vCPU-minutes."]}}